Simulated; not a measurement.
{"formula": "Nb4Ru5Ir", "space_group": "P-1", "property": "Mössbauer parameters", "of": {"nucleus": "99Ru"}, "method": {"name": "r²SCAN", "program": "dft", "known_error": "In our tests its isomer shifts missed 11 measured ones by 0.06 mm/s on average, of a range of 1.9."}, "notes": ["The parameters are for atoms at rest. Velocities are for the γ ray of 89.4 keV. The coupling is eQVzz, for the excited level's tabulated quadrupole moment Q of +231 mb (Stone, IAEA, INDC(NDS)-0833, 2021). A site's number counts its element's sites in the structure's order.", "The isomer shift is against Ru metal, from the density at the nucleus by a straight line that is fitted to the measured shifts of 11 sites. Four of those are complex ions, which we calculated in salts of our own choice. We haven't compared this nucleus's calculated couplings with measured ones.", "Spin–orbit coupling is left out, which can move the gradients at and beside Ir. In our tests it moved some heavy elements' by next to nothing, and Bi's in Bi₂Se₃ by over half.", "Where the asymmetry is near 1, the signs and Vzz's axis say little."], "structure": {"cell": {"a": 4.735, "b": 5.443, "c": 6.574, "alpha": 75.23, "beta": 72.07, "gamma": 78.26}, "sites": [["Nb", "2i", 0.1993, 0.8336, 0.6256], ["Nb", "2i", 0.3496, 0.6271, 0.1974], ["Ru", "1a", 0, 0, 0], ["Ru", "2i", 0.2456, 0.3304, 0.594], ["Ru", "2i", 0.393, 0.1067, 0.1986], ["Ir", "1c", 0, 0.5, 0]], "relaxed_in": "r²SCAN", "starting_structure": "a calculated one from the Alexandria database"}, "values": {"sites": {"Ru1": {"isomer_shift_mm_per_s": -0.02, "quadrupole_coupling_mm_per_s": -0.51, "Vzz_1e21_V_per_m2": -6.56, "asymmetry": 0.53, "Vzz_axis": "at 74° to its shortest bond (to Nb)"}, "Ru2": {"isomer_shift_mm_per_s": -0.04, "quadrupole_coupling_mm_per_s": -0.09, "Vzz_1e21_V_per_m2": -1.12, "asymmetry": 0.87, "Vzz_axis": "at 51° to its shortest bond (to Nb)"}, "Ru3": {"isomer_shift_mm_per_s": 0.01, "quadrupole_coupling_mm_per_s": 0.33, "Vzz_1e21_V_per_m2": 4.26, "asymmetry": 0.53, "Vzz_axis": "at 67° to its shortest bond (to Nb)"}}, "mean_isomer_shift_mm_per_s": -0.01}, "ground_state": {"method": "r²SCAN", "program": "dft", "energy_above_hull_meV_per_atom": 55, "magnetic_order": "none"}, "notes_on_the_results": {"notes": ["By Löwdin's projections, Ru1's d orbitals hold 7.29 electrons, and dxy + dx²−y² − (dxz + dyz)/2 − dz² is −0.07, with z along the axis of Vzz; Ru2's d orbitals hold 7.30 electrons, and dxy + dx²−y² − (dxz + dyz)/2 − dz² is 0.00, with z along the axis of Vzz; Ru3's d orbitals hold 7.32 electrons, and dxy + dx²−y² − (dxz + dyz)/2 − dz² is 0.00, with z along the axis of Vzz. These counts move charge from anions to cations, so they compare only between sites with like neighbours, and to about 0.03 electron. A positive imbalance makes Vzz more positive, but uneven p orbitals, which aren't counted, often outweigh it."]}, "run_times": {"this_property": ["r²SCAN single point with electric field gradients, 2 runs (10 atoms): 44 s (1,350 k-points) and 68 s (2,618 k-points) on 16 vCPUs (AMD EPYC).", "r²SCAN single point (10 atoms, 616 k-points): 31 s on 16 vCPUs (AMD EPYC).", "Together these used 38 vCPU-minutes."]}}